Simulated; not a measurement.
{"material": "amorphous Ta₈₃La₁₇ oxide", "family": "optical oxide films and glasses", "design": {"base": "Ta", "second": "La", "second_percent": 17, "third": null, "third_percent": 0, "fourth": null, "fourth_percent": 0}, "nominal_atomic_percent": {"La": 5.11, "O": 69.97, "Ta": 24.92}, "method": "One cell of this glass, which learned potentials quenched from the melt and DFT then relaxed. One cell's values scatter about the glass's. Springs kept the hot anions from pairing. So fast a quench leaves more disorder than a real glass has, and the composition may really crystallise or unmix. VASP then calculated the cells in r²SCAN+rVV10 at one k-point, without spin. A cell counts as relaxed if no force is over 0.15 eV/Å. A learned potential proposes how the ions follow a strain or a field, and directions in which it slides are pinned. That can leave one cell's modulus a fifth too high. The moduli are Voigt's averages, an upper bound. Neighbours are counted within 1.32 times the cation's usual distance to its three nearest anions, and their means are over the cations. The mean bond length averages each kind of bond's median. The formation energy is from the elements' crystals and molecules, whose runs had their own cutoff and k-meshes, with no correction. The electrons' responses are plain r²SCAN's. The spectrum is of independent electrons on a finer mesh, with the empty bands raised by HSE06's shift. Tauc's line is fitted where α is 30,000 to 200,000 per cm, and no gap is given where it ends well below the cells' lowest transitions. The index is at 633 nm, from ε∞ in a finite field, with that spectrum's dispersion.", "check_against_measurements": {"summary": "Against measurements on dense films and bulk glasses of oxides and oxynitrides, this method's mean error, and its root-mean-square error in a change, were: density 1% low and 5% (45 cases); Young's modulus 18% low and 21% (29 cases); index 1% high and 3% (34 cases); dielectric constant κ 3% low and 37% (76 cases); Tauc gap 13% low and 23% (31 cases, and 1 with no value). Over amorphous materials of all sorts, they were 1% high and 2% for 50 bond lengths, and 1% high and 13% for 53 coordination numbers. No formation energy or thermal conductivity was compared.", "properties": {"density": {"bar": "met", "least_change_taken_as_resolved": "12%"}, "Young's modulus": {"bar": "missed, with an error in a change of 21% (23% among films), against a bar of 11% and 64% for predicting no change", "least_change_taken_as_resolved": "26%"}, "refractive index": {"bar": "missed, with an error in a change of 4.1% among films, against a bar of 3.5% and 19% for predicting no change", "least_change_taken_as_resolved": "7%"}, "dielectric constant κ": {"bar": "missed, with an error in a change of 37% (45% among films), against a bar of 15% and 90% for predicting no change", "least_change_taken_as_resolved": "57%"}, "Tauc gap": {"bar": "missed, with an error in a change of 23%, against a bar of 9% and 39% for predicting no change", "least_change_taken_as_resolved": "26%"}, "mean bond length": {"bar": "missed, with an error in a change of 2.7% among films, against a bar of 2% and 22% for predicting no change", "least_change_taken_as_resolved": "4%"}, "mean coordination number": {"bar": "missed, with an error in a change of 13% (15% among films), against a bar of 10% and 69% for predicting no change", "least_change_taken_as_resolved": "17%"}}}, "atoms_in_the_cell": {"La": 5, "O": 70, "Ta": 25}, "density_g_per_cm3": 7.485, "youngs_modulus_gpa": 79.81, "mean_coordination": 5.9, "mean_bond_length_angstrom": 2.077, "formation_energy_ev_per_atom": -3.161, "bulk_modulus_gpa": 60.999, "shear_modulus_gpa": 31.129, "failures": [], "structure_from_the_learned_potential": {"cubic_cell_side_angstrom": 11.286, "positions_angstrom": {"La": [[5.447, 11.053, 3.718], [5.79, 6.125, 2.394], [7.854, 2.506, 6.048], [3.333, 2.743, 2.259], [8.485, 0.769, 10.552]], "O": [[1.199, 0.569, 9.674], [4.235, 7.782, 2.301], [9.837, 4.063, 4.731], [5.927, 9.561, 8.713], [5.704, 8.001, 10.728], [10.13, 7.818, 7.568], [1.57, 0.335, 6.04], [5.785, 9.58, 5.936], [0.703, 3.894, 9.665], [0.281, 0.082, 3.58], [3.297, 3.296, 4.689], [7.269, 9.978, 2.765], [10.344, 7.499, 10.869], [8.232, 7.948, 9.248], [2.929, 0.817, 3.892], [10.499, 2.231, 10.645], [3.713, 10.841, 9.868], [3.569, 9.698, 4.679], [10.887, 5.183, 0.75], [5.269, 1.228, 8.614], [9.716, 1.329, 5.401], [4.269, 10.091, 1.273], [4.638, 0.918, 5.934], [6.629, 5.681, 9.2], [1.593, 6.362, 9.771], [7.052, 1.795, 3.976], [3.084, 8.64, 10.793], [8.196, 2.924, 9.22], [0.923, 8.955, 5.213], [7.542, 7.176, 3.809], [1.069, 5.588, 7.1], [3.412, 7.239, 5.056], [1.845, 6.889, 1.215], [7.221, 0.426, 6.931], [1.014, 9.969, 0.31], [9.254, 4.989, 10.148], [7.609, 5.207, 5.884], [5.299, 5.273, 4.699], [0.811, 2.728, 6.027], [3.098, 2.48, 7.504], [1.24, 1.276, 1.147], [2.004, 3.834, 0.616], [5.389, 3.921, 1.916], [7.713, 2.744, 0.645], [3.448, 5.229, 2.825], [6.489, 10.961, 11.078], [10.249, 9.255, 2.274], [5.824, 3.63, 7.31], [0.806, 9.029, 8.925], [10.532, 10.323, 6.761], [3.668, 10.086, 7.302], [3.685, 4.723, 9.112], [7.612, 4.369, 3.231], [9.545, 6.182, 2.537], [10.29, 1.75, 8.105], [9.778, 0.38, 1.183], [3.092, 2.238, 10.295], [5.641, 3.367, 10.317], [9.654, 10.228, 9.71], [5.337, 1.445, 2.096], [10.098, 4.269, 7.403], [5.722, 7.192, 7.192], [1.285, 5.103, 4.545], [10.182, 6.618, 5.222], [7.478, 5.443, 0.564], [9.162, 9.088, 4.721], [1.808, 9.585, 2.631], [3.252, 7.602, 7.787], [8.192, 7.842, 1.163], [3.733, 5.207, 6.631]], "Ta": [[8.726, 5.592, 4.23], [2.87, 8.548, 1.428], [0.063, 4.445, 5.848], [2.955, 1.807, 5.772], [5.774, 5.306, 6.519], [1.839, 10.467, 4.369], [4.17, 8.636, 6.267], [5.049, 9.906, 10.844], [7.279, 4.22, 10.336], [10.208, 8.569, 9.315], [10.488, 8.492, 5.839], [2.566, 5.939, 8.153], [10.942, 0.852, 6.6], [1.921, 10.101, 9.963], [1.147, 2.143, 10.788], [5.574, 11.08, 7.416], [11.226, 10.808, 1.799], [8.493, 8.68, 2.886], [3.173, 5.421, 4.622], [10.157, 3.557, 9.14], [6.479, 7.646, 9.046], [9.244, 6.292, 0.65], [4.276, 2.854, 9.027], [6.767, 2.731, 2.306], [1.276, 5.485, 0.119]]}}, "structure_relaxed_by_dft": {"cubic_cell_side_angstrom": 11.203, "positions_angstrom": {"La": [[5.431, 11.002, 3.73], [5.757, 6.11, 2.342], [7.853, 2.534, 6.098], [3.332, 2.709, 2.212], [8.431, 0.749, 10.395]], "O": [[1.215, 0.559, 9.529], [4.146, 7.708, 2.29], [9.702, 3.976, 4.645], [5.903, 9.495, 8.704], [5.658, 7.884, 10.696], [9.976, 7.683, 7.529], [1.578, 0.292, 6.005], [5.748, 9.553, 5.943], [0.718, 3.885, 9.564], [0.266, 0.073, 3.552], [3.301, 3.287, 4.654], [7.273, 9.949, 2.806], [10.339, 7.451, 10.859], [8.195, 7.842, 9.323], [2.912, 0.822, 3.862], [10.419, 2.211, 10.508], [3.744, 10.807, 9.858], [3.571, 9.638, 4.652], [10.721, 5.082, 0.818], [5.246, 1.238, 8.614], [9.603, 1.252, 5.301], [4.225, 10.015, 1.299], [4.612, 0.925, 5.945], [6.567, 5.607, 9.005], [1.445, 6.364, 9.689], [6.98, 1.861, 4.004], [3.1, 8.547, 10.654], [8.12, 2.913, 9.086], [1.004, 8.823, 5.207], [7.429, 7.136, 3.818], [1.035, 5.545, 7.011], [3.361, 7.197, 5.058], [1.78, 6.822, 1.197], [7.229, 0.433, 6.997], [1.062, 9.879, 0.229], [9.192, 4.992, 10.037], [7.54, 5.161, 5.864], [5.264, 5.248, 4.696], [0.78, 2.683, 5.914], [3.027, 2.488, 7.469], [1.232, 1.216, 1.116], [1.907, 3.779, 0.639], [5.373, 3.888, 1.901], [7.686, 2.752, 0.59], [3.441, 5.193, 2.77], [6.515, 10.848, 11.08], [10.189, 9.176, 2.192], [5.725, 3.586, 7.328], [0.817, 8.929, 8.765], [10.485, 10.207, 6.693], [3.596, 10.016, 7.336], [3.607, 4.726, 9.124], [7.593, 4.392, 3.129], [9.478, 6.315, 2.556], [10.174, 1.744, 7.981], [9.718, 0.386, 1.123], [3.085, 2.224, 10.247], [5.557, 3.399, 10.292], [9.611, 10.141, 9.584], [5.346, 1.419, 2.056], [9.987, 4.228, 7.29], [5.656, 7.199, 7.138], [1.284, 5.035, 4.43], [10.175, 6.433, 5.233], [7.394, 5.436, 0.512], [9.172, 8.913, 4.685], [1.762, 9.513, 2.589], [3.206, 7.555, 7.777], [8.041, 7.813, 1.133], [3.695, 5.175, 6.614]], "Ta": [[8.642, 5.59, 4.222], [2.808, 8.47, 1.368], [0.019, 4.464, 5.713], [2.911, 1.801, 5.73], [5.712, 5.284, 6.544], [1.829, 10.366, 4.33], [4.12, 8.576, 6.266], [5.054, 9.819, 10.811], [7.219, 4.182, 10.241], [10.175, 8.471, 9.253], [10.478, 8.413, 5.856], [2.489, 5.899, 8.127], [10.866, 0.865, 6.49], [1.979, 10.01, 9.779], [1.151, 2.113, 10.68], [5.555, 11.013, 7.393], [11.181, 10.745, 1.741], [8.464, 8.605, 2.853], [3.179, 5.378, 4.576], [10.078, 3.564, 9.04], [6.438, 7.581, 9.014], [9.156, 6.29, 0.645], [4.25, 2.861, 8.945], [6.762, 2.72, 2.285], [1.172, 5.425, 0.11]]}}, "run_times": ["melt and quench on the learned potential PET-MAD-S 1.6 (with VASP's single points, to correct its pressure), 6 runs (100 atoms): 5,688 to 10,580 s each on 4 vCPUs (AMD EPYC, Intel Xeon).", "r²SCAN+rVV10 relaxation in VASP, 6 runs (100 atoms): 851 to 6,715 s each on 16 vCPUs (AMD EPYC, Intel Xeon).", "r²SCAN response to a field in VASP, 4 runs (100 atoms): 1,628 to 3,696 s each on 16 vCPUs (Intel Xeon).", "r²SCAN+rVV10 force constants in VASP, 4 runs (100 atoms): 1,047 to 1,734 s each on 16 vCPUs (AMD EPYC).", "r²SCAN+rVV10 elastic constants in VASP, 6 runs (100 atoms): 1,188 to 1,906 s each on 16 vCPUs (AMD EPYC, Intel Xeon).", "HSE06 levels in VASP, 4 runs (100 atoms): 294 to 343 s each on 16 vCPUs (AMD EPYC, Intel Xeon).", "r²SCAN optical spectrum in VASP, 4 runs (100 atoms): 743 to 1,224 s each on 16 vCPUs (AMD EPYC, Intel Xeon).", "r²SCAN response to a field in VASP (again, by damped steps, as the Born charges had missed their sum rule) (100 atoms): 4,869 s on 16 vCPUs (AMD EPYC)."]}